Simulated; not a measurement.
{"formula": "K2SeS2", "space_group": "Cmc2_1", "property": "spin–orbit splittings at the band edges", "method": {"name": "r²SCAN with spin–orbit coupling", "program": "our DFT code", "known_error": "In our tests on 11 semiconductors with no atom heavier than tellurium, r²SCAN's split-off energies were typically 5% under the measured ones (in Carrier and Wei, arXiv:cond-mat/0403409), while its gaps are usually too narrow, and its spin splittings have had only one test against measurement (Sakano et al., arXiv:1205.3005)."}, "notes": ["The bands, and so the gap, were made self-consistent with spin–orbit coupling, with no atom moved.", "Coordinates of k are in the reciprocal axes of the conventional cell.", "The remaining notes are on the crystal's structure and ground state.", "The gap in r²SCAN+rVV10 is typically 20 to 30% too narrow, by our tests."], "values": {"r²SCAN_gap_without_the_coupling_eV": 1.32, "r²SCAN_gap_with_the_coupling_eV": 1.32, "valence_top_at": "near k = (0.75, 0, 0)", "conduction_bottom_at": "zone-boundary point k = (0, 1, 0)", "valence_spin_splitting_meV": 1, "conduction_spin_splitting_meV": 0, "conduction_spin_splitting_coefficient_α_eV_Å": 0.2}, "structure": {"cell": {"a": 7.349, "b": 9.961, "c": 7.395}, "sites": [["K", "4a", 0, 0.0753, 0], ["K", "4a", 0, 0.3955, 0.2104], ["Se", "4a", 0, 0.2872, 0.6611], ["S", "8b", 0.2374, 0.3417, 0.8372]], "relaxed_in": "r²SCAN+rVV10", "starting_structure": "a calculated one, made by putting other elements into a structure from the Materials Project or the Crystallography Open Database and relaxing it with the learned potential PET-OMat"}, "ground_state": {"method": "r²SCAN+rVV10", "program": "our DFT code", "energy_above_hull_meV_per_atom": 0, "magnetic_order": "none"}, "repeats": [{"of": "a study of the band edges with spin–orbit coupling", "report": ["VASP calculated the crystal again in r²SCAN with spin–orbit coupling, self-consistently and with no atom moved. VASP's levels were taken at the k-points of our DFT code's edges. The bands without the coupling are our DFT code's, and so is the finding of which levels have opposed spins.", "Band gap with the coupling: 1.31 eV, indirect, from a point near k = (0.75, 0, 0) to the zone-boundary point k = (0, 1, 0). At the conduction edge's k-point the direct gap is only 36 meV wider. Here k is in the reciprocal axes of the conventional cell.", "Without the coupling, neither edge is a threefold level that lies clear of the other bands, so no split-off energy is given.", "Spins at the valence edge: the band's two branches lie 1.4 meV apart. The edge is a valley away from the k-points at which time reversal makes them meet, so it has no linear coefficient.", "Spins at the conduction edge: the band's two branches lie within 1 meV of each other. Near the zone-boundary point k = (0, 1, 0) they part by 2αk, with a linear coefficient α of 0.20 eV Å along [1 0 0] and next to nothing across it."]}], "notes_on_the_results": {"notes": ["Without the coupling, neither edge is a threefold level that lies clear of the other bands, so no split-off energy is given.", "Spins at the valence edge: the band's two branches lie 1.4 meV apart. The edge is a valley away from the k-points at which time reversal makes them meet, so it has no linear coefficient.", "Spins at the conduction edge: the band's two branches lie within 1 meV of each other. Near the zone-boundary point k = (0, 1, 0) they part by 2αk, with a linear coefficient α of 0.20 eV Å along [1 0 0] and next to nothing across it. The spins keep mostly to one axis, along [0 1 0]. Their component along it makes up 98% of their squared length, with each direction of k weighted by its splitting squared. Rashba's pattern makes up 64% of the spins' squared length, with the same weights."]}, "run_times": {"this_property": ["Our DFT code, r²SCAN single point, 2 runs (10 atoms): 9 s (36 k-points) and 18 s (144 k-points) on 4 vCPUs.", "Our DFT code, r²SCAN single point with band energies, 2 runs (10 atoms, 36 k-points): 11 s (bands at 17 k-points) and 17 s (bands at 53 k-points) on 4 vCPUs.", "Our DFT code, r²SCAN+SOC single point with band energies (10 atoms, 36 k-points, with a search for the band edges over many further k-points): 25 s on 16 vCPUs (AMD EPYC).", "Together these used 10 vCPU-minutes."]}}